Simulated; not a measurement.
{"formula": "RbMgTiF6", "space_group": "Imma", "property": "relaxed structure and formation energy", "method": {"name": "r²SCAN+U (U = 1.4 eV on Ti)", "program": "dft", "known_error": "On oxides and halides with a U in our tests, it missed measured formation enthalpies by 0.03 eV per atom and volumes by 1% on average. Its competing phases and elements may have used any of our builds. Put on one zero, their energies agreed within 0.13 meV per atom in nine of ten, but about one magnetic run in fifty ended in another state."}, "notes": ["A learned potential took the relaxation's first steps, and DFT finished it. No distortion of lower symmetry was looked for, except any that an order of spins or orbitals brings, so the crystal may be unstable against one.", "The hull is built from a list of measured and predicted phases of these elements, in the same method. Most of those were relaxed by a learned potential and then loosely by DFT, which in a few left the potential's cell as it was.", "The energies of the metals with a U, and of O₂, F₂ and Cl₂, each have a shift that is fitted to measured formation enthalpies.", "In our tests on fluorides of Cr and Co, the method favoured the metal's higher valence by about 0.2 eV per metal atom, which bears on the energy above the hull.", "A label such as F1 counts that element's sites, in the structure's order.", "The formation energy is relative to bcc Rb, hcp Mg, Ti's fitted energy and F₂'s fitted energy.", "Our list of phases has no other structure of this formula, so none was compared.", "In our tests on five chlorides and bromides, the gap in r²SCAN with a U was up to 1.5 eV too narrow. We have tested no fluoride, whose gap may be several eV too narrow.", "r²SCAN+U can choose the wrong magnetic order, or give one to a crystal that really has none.", "A U can give moments to a compound with one d electron that really has none, as it does the metal SrVO₃, and VO₂, whose ions really pair."], "caution": "Some of these results are doubtful; see the notes after them.", "structure": {"cell": {"a": 7.286, "b": 7.382, "c": 10.301}, "sites": [["Rb", "4e", 0, 0.25, 0.5968], ["Mg", "4c", 0.25, 0.25, 0.25], ["Ti", "4a", 0, 0, 0], ["F", "4e", 0, 0.25, 0.3123], ["F", "4e", 0, 0.25, 0.9204], ["F", "16j", 0.1994, 0.0571, 0.1198]], "relaxed_in": "r²SCAN+U (U = 1.4 eV on Ti)", "before_relaxation": {"source": "a calculated one from the Alexandria database", "space_group": "Imma", "cell": {"a": 7.341, "b": 7.517, "c": 10.49}, "sites": [["Rb", "4e", 0, 0.25, 0.5997], ["Mg", "4c", 0.25, 0.25, 0.25], ["Ti", "4a", 0, 0, 0], ["F", "4e", 0, 0.25, 0.3161], ["F", "4e", 0, 0.25, 0.9307], ["F", "16j", 0.1956, 0.0549, 0.1221]]}}, "values": {"formation_energy_eV_per_atom": -3.631, "energy_above_hull_meV_per_atom": 13, "band_gap_eV": 2.01, "gap_is_direct": false, "least_direct_gap_eV": 2.04, "density_g_per_cm3": 3.26, "volume_Å3_per_atom": 15.39, "magnetic_order": "ferromagnetic", "kind_of_order_is_decided_in_this_method": false, "net_moment_μB_per_formula_unit": 1.0, "dimensions_of_bonding": 3, "is_polar": false, "nearest_neighbours_Å": {"Mg–F": 1.93, "Ti–F": 1.95, "Rb–F": 2.93}, "neighbours": {"Rb": "12 F at 2.93 to 3.65 Å [2 more F at 3.81 Å]", "Mg": "6 F (2 at 1.93 and 4 at 1.99 Å) [MgF₆ octahedron]", "Ti": "6 F (4 at 1.95 and 2 at 2.02 Å) [TiF₆ octahedron, angles 84 to 96°]", "F1": "2 Mg at 1.93 Å (141° apart) and 1 Rb at 2.93 Å", "F2": "2 Ti at 2.02 Å (132° apart) and 3 Rb (1 at 3.33 and 2 at 3.65 Å)", "F3": "1 Ti at 1.95 Å, 1 Mg at 1.99 Å and 2 Rb at 3.16 and 3.44 Å"}, "shortest_distances_of_other_pairs_Å": {"Mg–Mg": 3.64, "Mg–Ti": 3.65, "Ti–Ti": 3.69}, "lowest_mixture_of_other_formulas": [{"formula": "RbTiF4", "space_group": "P4/nmm", "share_of_atoms": 0.667, "formation_energy_eV_per_atom": -3.541, "structure_is_by_analogy": true}, {"formula": "MgF2", "space_group": "P4_2/mnm", "share_of_atoms": 0.333, "formation_energy_eV_per_atom": -3.849, "structure_is_from": "the Materials Project"}], "energy_above_that_mixture_meV_per_atom": 13}, "notes_on_the_results": {"notes": ["Through its 6 F, Mg shares corners with 2 Mg (Mg–F–Mg 141°) and 4 Ti. Through its 6 F, Ti shares corners with 4 Mg and 2 Ti (Ti–F–Ti 132°). That count leaves out Rb.", "The magnetic order is undecided, since the lowest states are too close to rank with confidence.", "Occupations of the d shells' natural orbitals, out of 1 for each spin, with U = 1.4 eV on Ti: Ti, majority 0.99, 0.20, 0.17, 0.10, 0.09 and minority 0.18, 0.16, 0.09 × 2, 0.06.", "The electrons with a U may settle in several states, and this is the lowest that a search found in this cell.", "The band gap is indirect, from a point near k = (0.01, 0.59, 0.01) to the zone-boundary point k = (0, 0, 1). Both edges of the gap belong to the majority spin. The least direct gap within one spin lies at the zone-boundary point k = (0, 0, 1). Here k is in the reciprocal axes of the conventional cell."]}, "run_times": {"relaxation_and_ground_state": ["The learned potential PET-MAD, first guess at the structure, which DFT may not use (18 atoms): 11 s on 4 vCPUs (AMD EPYC).", "r²SCAN+U single point, 10 runs: from 11 s (18 atoms, 3×3×3 k-mesh, light settings) to 48 s (36 atoms, 16 k-points, spin-polarised, light settings) on 4 vCPUs (Intel Xeon), summing to 4.0 min.", "r²SCAN+U single point, 9 runs (spin-polarised): from 12 s (36 atoms, 16 k-points, light settings) to 38 s (36 atoms, 72 k-points) on 16 vCPUs (Intel Xeon), summing to 3.3 min.", "r²SCAN+U search for the lowest filling of the orbitals, 2 runs (18 atoms, 2×2×2 k-mesh, spin-polarised, light settings): 11 s to 3.0 min each on 4 vCPUs (Intel Xeon).", "r²SCAN+U relaxation (18 atoms, 45 k-points, spin-polarised, 7 steps): 18 s on 16 vCPUs (Intel Xeon).", "r²SCAN+U single point with band energies, 2 runs (18 atoms, 144 k-points, spin-polarised): 16 s (bands at 55 k-points) and 27 s (bands at 26 k-points) on 16 vCPUs (Intel Xeon).", "Together these used 98 vCPU-minutes."]}}